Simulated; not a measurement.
{"formula": "Pb3Sn4S8", "space_group": "C2/m", "property": "electric field gradients and quadrupole couplings", "method": {"name": "r²SCAN+rVV10", "program": "dft", "known_error": "These runs use's own PAW data, which differ from the ground state's."}, "notes": ["The gradients are for atoms at rest. Vzz is the tensor's principal value of largest size. A coupling is the size of eQVzz/h, for the isotope's tabulated quadrupole moment Q (Stone, IAEA, INDC(NDS)-0833, 2021). A site's number counts its element's sites in the structure's order.", "Spin–orbit coupling is left out, which can move the gradients at and beside Pb and Sn. In our tests it moved some heavy elements' by next to nothing, and Bi's in Bi₂Se₃ by over half.", "We haven't compared a gradient at Pb1 and Pb2 with measurement, so the known error doesn't cover it."], "caution": "Some of these results are doubtful; see the notes after them.", "structure": {"cell": {"a": 11.651, "b": 11.649, "c": 8.205, "beta": 134.77}, "sites": [["Pb", "2a", 0, 0, 0], ["Pb", "4f", 0.25, 0.25, 0.5], ["Sn", "2b", 0, 0.5, 0], ["Sn", "2d", 0, 0.5, 0.5], ["Sn", "4e", 0.25, 0.25, 0], ["S", "4g", 0, 0.2529, 0], ["S", "4h", 0, 0.2761, 0.5], ["S", "4i", 0.2774, 0, 0.0501], ["S", "4i", 0.2798, 0, 0.5048]], "relaxed_in": "r²SCAN+rVV10", "starting_structure": "a calculated one from the Alexandria database"}, "values": {"sites": {"Pb1": {"Vzz_1e21_V_per_m2": 8.21, "asymmetry": 0.24}, "Pb2": {"Vzz_1e21_V_per_m2": 7.67, "asymmetry": 0.39}, "Sn1": {"Vzz_1e21_V_per_m2": 2.85, "asymmetry": 0.15}, "Sn2": {"Vzz_1e21_V_per_m2": -1.36, "asymmetry": 0.9}, "Sn3": {"Vzz_1e21_V_per_m2": 3.02, "asymmetry": 0.07}, "S1": {"Vzz_1e21_V_per_m2": 1.41, "asymmetry": 0.99, "isotope": "33S", "quadrupole_coupling_size_MHz": 2.37, "highest_NQR_line_MHz": 1.36}, "S2": {"Vzz_1e21_V_per_m2": 4.39, "asymmetry": 0.61, "Vzz_axis": "along b (towards a neighbouring Sn)", "isotope": "33S", "quadrupole_coupling_size_MHz": 7.37, "highest_NQR_line_MHz": 3.9}, "S3": {"Vzz_1e21_V_per_m2": 3.74, "asymmetry": 0.36, "Vzz_axis": "towards a neighbouring Sn", "isotope": "33S", "quadrupole_coupling_size_MHz": 6.27, "highest_NQR_line_MHz": 3.2}, "S4": {"Vzz_1e21_V_per_m2": 5.13, "asymmetry": 0.25, "Vzz_axis": "along a (towards a neighbouring Sn)", "isotope": "33S", "quadrupole_coupling_size_MHz": 8.61, "highest_NQR_line_MHz": 4.35}}}, "ground_state": {"method": "r²SCAN+rVV10", "program": "dft", "energy_above_hull_meV_per_atom": 76, "magnetic_order": "none"}, "notes_on_the_results": {"notes": ["By Löwdin's projections in the DFT code, S2's p orbital along the axis of Vzz holds 1.49 electrons, and the two across it 1.58 each on average; S3's p orbital along the axis of Vzz holds 1.49 electrons, and the two across it 1.57 each on average; S4's p orbital along the axis of Vzz holds 1.48 electrons, and the two across it 1.59 each on average. These counts move charge from anions to cations, so they compare only between sites with like neighbours, and to about 0.03 electron. In our tests an imbalance of under 0.2 electron followed the gradient poorly.", "At Pb1, Pb2, Sn1, Sn2 and Sn3, a coarser mesh of k-points may change the gradient by up to a quarter, or by 0.04 × 10²¹ V/m² where it is small.", "Where the asymmetry is near 1, Vzz's sign and axis say little.", "The remaining notes are on the crystal's structure and ground state.", "The ground state's bands, in r²SCAN+rVV10, touch or overlap only slightly, and that functional can close a real gap."]}, "run_times": {"this_property": ["r²SCAN+rVV10 single point with electric field gradients (15 atoms, 8×8×8 k-mesh): 1.7 min on 4 vCPUs (Intel Xeon).", "r²SCAN+rVV10 single point with electric field gradients on a coarser k-mesh as a check (15 atoms, 6×6×6 k-mesh): 46 s on 4 vCPUs (Intel Xeon).", "r²SCAN+rVV10 single point (15 atoms, 5×5×5 k-mesh): 17 s on 16 vCPUs (Intel Xeon).", "Together these used 14 vCPU-minutes."]}}